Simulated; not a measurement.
{"conductor": "Ru (hcp)", "boundary": "(11-23)[1-100] symmetric tilt boundary", "disorientation_deg": 87, "guest": "N", "series": ["The resistance that guests add to the (11-23)[1-100] symmetric tilt boundary of Ru (hcp)", "The resistance that N adds to conductors' grain boundaries"], "method": "Landauer transmission at zero bias between two semi-infinite perfect crystals, from plane-wave PAW DFT in our DFT code, in r²SCAN, PBEsol and LAK (the meta-GGA of Lebeda, Aschebrock and Kümmel), all on one structure. The junction's potential comes from a slab of 102 atoms, with about 15 Å or more of each crystal, k-points that span 38 Å or more, a Gaussian smearing of 0.1 eV and no search for lower electronic states. Each crystal's potential comes from a bulk run of its own. The plane waves fade out smoothly around 510 eV in r²SCAN, 480 eV in PBEsol and 570 eV in LAK. The conductance per area, G, is averaged over the electrons' energies at 300 K, with the atoms at rest, and is summed over 492 inequivalent k-points in r²SCAN, which the program refined. With G₁ and G₂ the perfect crystals' ballistic conductances, the specific resistance is 1/G − (1/G₁ + 1/G₂)/2, a formula that takes the arriving electrons' directions to be randomised. 1 fΩ m² is 10⁻¹⁵ Ω m². Those sizes and methods are of the cell with 3.63 guests per nm². The clean boundary has the same cutoffs, in its own repeat.", "structure_found_by": "The clean boundary is flat, ordered and at 0 K. 1,621 trials on interatomic potentials, ranked by the learned potential PET-MAD, proposed its forms. r²SCAN relaxed the best in a periodic bicrystal, whose boundaries are about 13 Å apart, and this is the lowest that ended soundly, or the simplest that ties with it. It was then set between two perfect crystals at r²SCAN's lattice, which were held at the offset of that bicrystal's grains, and r²SCAN relaxed the 19 Å between them again, in a slab with about 7 Å or more of each. At 1.21 guests per nm², a learned potential proposed the guest's sites, r²SCAN relaxed 7 of them, and the lowest sound one was taken. Each denser cell starts from that site in a smaller repeat, with no new search, so it needn't be the lowest form at its coverage, and whether it would form wasn't calculated. Every cell was relaxed as a bicrystal with guests at one of its two boundaries, whose grains could part and slide, and then between perfect crystals as the clean one was. The guests are an ordered array, and not a random one. The dilute guest had no moment over 0.1 μB, so no cell has spin.", "tests": "On 15 ordered grain boundaries in 11 conductors, 25 Å of each crystal in the slab changed the resistance by at most 0.5%. Relaxing a region about 10 Å thicker around each of those boundaries changed its resistance by at most 2%. As a second code, SIESTA with TBtrans repeated 200 of our smaller ordered boundaries in PBEsol, on the same structures and by the same formula. Of those, 95 had a guest, and 183 were drawn at random. It gave no result on 2 more. Our DFT code's whole resistance differed from SIESTA's by a median 1.3%, and by at most 20%. In seven null tests, in which the guest was the host's own atom in a shaken supercell, the resistance came within 1.5% of the clean boundary's, and our margin for a real change is twice that. Without the refined run, what the guests add in the main method moved by a median 0.2% of the clean boundary's resistance, and by at most 3%, in 51 cells of 19 cases. A null test at copper's coherent twin was then 3.6% off, so without that run the margin is 7% at a boundary that reflects under a tenth.", "lab_check": "We found no usable measurement of what a known amount of an impurity adds to a boundary's resistance. On elemental metals' clean boundaries this method missed its lab check, as in earlier studies, since real polycrystals resisted up to several times as much.", "the_dilute_site": {"about": "In r²SCAN, PBEsol and RPBE, on r²SCAN's structures, scaled to each method's lattice, at a fixed length and at 0 K. A negative energy favours the boundary over the guest's lowest site in the bulk. In 20 tests, twice the area moved such an energy by about 0.04 eV on average (3 to 6% of the mean size), and by 0.2 eV at most. The lab check above isn't of these energies.", "sort": "an added atom", "distance_from_the_boundary's_plane_A": 0.31, "segregation_energy_eV": {"r²SCAN": -1.55, "PBEsol": -1.59, "RPBE": -1.42}}, "by_coverage": [{"guests_per_nm2": 1.21, "guests'_spacing_along_their_rows_and_between_those_A": [9.2, 9.0], "doubts": ["Some of these results are doubtful; see the notes after them."], "results": {"r²SCAN": {"specific_resistance_fOhm_m2": 0.603, "conductance_per_fOhm_m2": 0.85, "perfect_crystal's_ballistic_conductance_per_fOhm_m2": 1.74, "percent_of_channels_reflected": 51.2, "program's_estimate_of_the_k_sum's_error_in_the_conductance_percent": 0.8}, "PBEsol": {"specific_resistance_fOhm_m2": 0.603, "conductance_per_fOhm_m2": 0.8468, "perfect_crystal's_ballistic_conductance_per_fOhm_m2": 1.73, "percent_of_channels_reflected": 51.1, "program's_estimate_of_the_k_sum's_error_in_the_conductance_percent": 0.8}, "LAK": {"specific_resistance_fOhm_m2": 0.609, "conductance_per_fOhm_m2": 0.8473, "perfect_crystal's_ballistic_conductance_per_fOhm_m2": 1.75, "percent_of_channels_reflected": 51.6, "program's_estimate_of_the_k_sum's_error_in_the_conductance_percent": 0.8}}, "clean_boundary's_specific_resistance_fOhm_m2": {"r²SCAN": 0.649, "PBEsol": 0.648, "LAK": 0.657}, "added_resistance_fOhm_m2": {"r²SCAN": -0.047, "PBEsol": -0.045, "LAK": -0.048}, "added_as_percent_of_the_clean": {"r²SCAN": -7, "PBEsol": -7, "LAK": -7}, "agreement": "All 3 methods with a value have it lower the resistance, by 7%.", "in_r²SCAN": {"guest's_neighbours_within_1.25_times_its_shortest_bonds_A": {"Ru": [1.98, 2.0, 2.01, 2.02, 2.11]}, "widening_over_the_clean_boundary_A": 0.07, "grains'_slide_from_the_start_A": 0.19, "largest_change_in_a_distance_under_3.5_A_from_the_start_A": 0.18, "guest's_Bader_charge_e": -1.05}, "notes_on_the_results": {"doubts": ["In r²SCAN and PBEsol and LAK this cell or the clean one lacks the second, refined self-consistent run, so their difference is less sure.", "In the transmission's longer slab r²SCAN leaves a force of 0.14 eV/Å on a relaxed atom."]}}, {"guests_per_nm2": 3.63, "guests'_spacing_along_their_rows_and_between_those_A": [4.7, 5.9], "doubts": ["Some of these results are doubtful; see the notes after them."], "results": {"r²SCAN": {"specific_resistance_fOhm_m2": 0.632, "conductance_per_fOhm_m2": 0.8291, "perfect_crystal's_ballistic_conductance_per_fOhm_m2": 1.74, "percent_of_channels_reflected": 52.4, "program's_estimate_of_the_k_sum's_error_in_the_conductance_percent": 0.7}, "PBEsol": {"specific_resistance_fOhm_m2": 0.633, "conductance_per_fOhm_m2": 0.8263, "perfect_crystal's_ballistic_conductance_per_fOhm_m2": 1.73, "percent_of_channels_reflected": 52.3, "program's_estimate_of_the_k_sum's_error_in_the_conductance_percent": 0.7}, "LAK": {"specific_resistance_fOhm_m2": 0.637, "conductance_per_fOhm_m2": 0.827, "perfect_crystal's_ballistic_conductance_per_fOhm_m2": 1.75, "percent_of_channels_reflected": 52.7, "program's_estimate_of_the_k_sum's_error_in_the_conductance_percent": 0.8}}, "clean_boundary's_specific_resistance_fOhm_m2": {"r²SCAN": 0.649, "PBEsol": 0.648, "LAK": 0.657}, "added_resistance_fOhm_m2": {"r²SCAN": -0.017, "PBEsol": -0.015, "LAK": -0.02}, "added_as_percent_of_the_clean": {"r²SCAN": -3, "PBEsol": -2, "LAK": -3}, "agreement": "The change is within our margin of 3% in some of the methods.", "in_r²SCAN": {"guest's_neighbours_within_1.25_times_its_shortest_bonds_A": {"Ru": [1.99, 2.0, 2.0, 2.02, 2.18]}, "widening_over_the_clean_boundary_A": 0.19, "grains'_slide_from_the_start_A": 0.23, "largest_change_in_a_distance_under_3.5_A_from_the_start_A": 0.19, "guest's_Bader_charge_e": -1.04}, "notes_on_the_results": {"doubts": ["In r²SCAN and PBEsol and LAK this cell or the clean one lacks the second, refined self-consistent run, so their difference is less sure.", "In the transmission's longer slab r²SCAN leaves a force of 0.14 eV/Å on a relaxed atom."]}}], "the_boundary": {"about": "In r²SCAN, for the clean boundary in the periodic bicrystal. A bond joins atoms within 3.24 Å. An atom is disturbed if its neighbours lie, as a root mean square, over a tenth of the shortest bond from their places in either grain.", "lattice_constants_A": [2.704, 2.704, 4.262], "energy_J_m2": 1.886, "excess_volume_A3_per_A2": 0.29, "repeat's_area_A2": 27.6, "the_boundary's_plane_is": "no mirror or glide plane", "disturbed_atoms_per_nm2": 32.7, "net_bonds_missing_per_nm2": 7.3, "shortest_distances_A": {"bicrystal": {"Ru–Ru": 2.43}, "bulk": {"Ru–Ru": 2.64}}}, "structure_at_3.63_guests_per_nm2": {"guest's_place_among_the_atoms_between_counted_from_0": 19, "repeat_in_the_plane_A": [[4.6836, 0.0, 0.0], [-2.3418, 5.8839, 0.0]], "lower_crystal": {"fills_the_heights_below_A": 3.323, "vectors_A": [[4.6836, 0.0, 0.0], [2.3418, 5.8839, 0.0], [2.3418, 0.9321, 0.9794]], "atoms_A": [["Ru", 2.16, 1.546, 5.037], ["Ru", 3.721, 0.002, 6.507]]}, "atoms_between_A": [["Ru", -0.962, 3.088, 3.573], ["Ru", -0.182, 0.617, 4.061], ["Ru", 1.379, 4.034, 4.544], ["Ru", 2.158, 1.555, 5.037], ["Ru", -0.96, 4.959, 5.524], ["Ru", -0.18, 2.489, 6.013], ["Ru", 3.72, 0.008, 6.512], ["Ru", 2.163, 3.419, 6.99], ["Ru", 1.38, 0.949, 7.479], ["Ru", -0.188, 4.348, 7.985], ["Ru", 3.726, 1.868, 8.469], ["Ru", 2.17, 5.299, 8.954], ["Ru", 1.371, 2.805, 9.433], ["Ru", 2.163, 0.332, 9.931], ["Ru", -0.953, 3.779, 10.442], ["Ru", -0.131, 1.26, 10.938], ["Ru", 1.354, 4.661, 11.412], ["Ru", 2.158, 2.183, 11.84], ["Ru", -1.028, 5.49, 12.355], ["N", 3.814, 1.595, 12.788], ["Ru", 0.223, 3.193, 13.288], ["Ru", 1.158, 5.814, 13.824], ["Ru", 2.558, 2.39, 14.377], ["Ru", -1.239, 4.886, 14.838], ["Ru", 0.301, 1.471, 15.349], ["Ru", 1.068, 3.922, 15.771], ["Ru", 2.627, 0.538, 16.287], ["Ru", 3.42, 3.024, 16.798], ["Ru", -2.061, 5.468, 17.275], ["Ru", 1.062, 2.074, 17.769], ["Ru", 0.287, 4.548, 18.255], ["Ru", 3.407, 1.125, 18.741], ["Ru", 2.624, 3.61, 19.23], ["Ru", 1.068, 0.212, 19.72], ["Ru", 0.285, 2.683, 20.214], ["Ru", 1.063, 5.166, 20.703], ["Ru", 2.626, 1.76, 21.2], ["Ru", -1.276, 4.225, 21.679], ["Ru", 0.285, 0.817, 22.167], ["Ru", 1.064, 3.289, 22.657]], "upper_crystal": {"fills_the_heights_above_A": 22.905, "vectors_A": [[-4.6836, 0.0, 0.0], [-2.3418, -5.8839, 0.0], [-2.3418, -0.9321, 0.9794]], "atoms_A": [["Ru", 2.626, -1.341, 18.253], ["Ru", 1.065, 0.203, 19.722]]}}, "run_times": ["r²SCAN relaxation between two leads, in our DFT code (67 atoms): 12 s on one H200.", "r²SCAN relaxation of a bicrystal and its third vector, in our DFT code, 2 runs (156 to 157 atoms): 80 to 302 s each on 32 vCPUs (AMD EPYC).", "r²SCAN relaxation between two leads, in our DFT code, 2 runs (68 to 202 atoms): 289 to 1,120 s each on 32 vCPUs (Intel Xeon).", "r²SCAN transmission in our DFT code (304 atoms): 631 s on one H100.", "PBEsol transmission in our DFT code (304 atoms): 532 s on one H100.", "LAK transmission in our DFT code (304 atoms): 632 s on one H100.", "r²SCAN transmission in our DFT code, 2 runs (101 to 102 atoms): 772 to 898 s each on 32 vCPUs (AMD EPYC).", "PBEsol transmission in our DFT code, 2 runs (101 to 102 atoms): 1,081 to 1,554 s each on 32 vCPUs (AMD EPYC, Intel Xeon).", "LAK transmission in our DFT code, 2 runs (101 to 102 atoms): 980 to 1,794 s each on 32 vCPUs (AMD EPYC, AMD EPYC 9755).", "r²SCAN relaxation of a bicrystal and its third vector, in our DFT code, 2 runs (52 to 53 atoms): 111 to 155 s each on 16 vCPUs (AMD EPYC, Intel Xeon)."]}